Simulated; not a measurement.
{"material": "amorphous Al₁O₀.₆N₀.₆ on monolayer MoTe₂", "family": "amorphous insulators on monolayer channels", "design": {"channel": "MoTe2", "host": "Al", "guest": "Al", "share": 0.5, "nitrogen": 0.5}, "what": "one periodic stack of amorphous Al₁O₀.₆N₀.₆ and monolayer MoTe₂, with two interfaces", "formula": "Al84Mo12H8N52O52Te24", "method": "A stack is periodic, with one perfect trigonal prismatic sheet of 12 formula units between the two faces of a film of the insulator. The film was melted and quenched alone by the learned potential PET-MAD, with every mass set to 25 u, and four hydrogens on each face, which extra anions balance (two H₂O in an oxide). Restraints kept it within 21 Å, the anions apart, and each hydrogen on an anion near its face. That potential, with D3's dispersion, laid the sheet on the film and set the stack's height. Then r²SCAN+rVV10 relaxed its atoms for up to about eight steps at Γ, and r²SCAN at one other k-point lined up the sheet and the film's middle by the potentials at their atoms. The insulator's edges are medians over 6 cells of the glass alone, which PET-MAD quenched and r²SCAN relaxed. They are from PBE0 with 1/ε∞ of exact exchange, in one snapshot of PET-MAD's zero-point and 300 K vibrations. The sheet is cut from the 2H crystal, as r²SCAN+rVV10 relaxes that. Its edges are the free sheet's in HSE06, each moved as spin–orbit coupling moves r²SCAN's. The code is our DFT code, but for the crystal, the spin–orbit shifts and the glass's ε∞, which are VASP's.", "check_against_measurements": {"summary": "This method failed its check, against 20 barriers for holes by photoemission on MoS₂ and WS₂ of one or more layers. A change of insulator was 1.31 eV off (root mean square), where 0.5 was allowed and predicting no change gives 1.28. The values were 1.0 eV off, and the worst, one each of TiO₂ and ZnO, 2.5 eV. Three changes of channel on silica were 0.95 eV off, against 0.57. Six conduction edges by internal photoemission were from 0.4 eV too low to 1.4 eV too high. These figures are from before hydrogen was tethered to the anions in the melt. The channel's gap, which the barrier for electrons subtracts, is unchecked, as are the density, the permittivity and the bonds.", "properties": {}}, "caveats": ["The barriers rest on the dipoles of the film's faces, which the potential and the assumed amount of hydrogen set, and the standard errors leave that out. The potential feels no long-range field, and nothing keeps a film unpolarised. So a stack's barriers are for the film's middle, between faces whose own can differ by 2 eV. An insulator that is grown on a sheet may meet it quite differently, and its screening of the sheet's gap isn't included.", "A stack has a gap if r²SCAN gives it over 0.3 eV at its one k-point. The others are averaged in, and the mean is unsound if they are the majority.", "By our own rule, a cell is partly crystallised if its cations' strongest Bragg peak is over half a perfect crystal's. Glassy ones have 0.15 to 0.4 of it, and some lie between.", "The hybrid's gaps of these glasses can miss those of real films by about 2 eV either way. Silica's is 9.9 eV against a measured 8.9 (Afanas'ev and Stesmans, 2000).", "The quick quench leaves defects in some films, such as molecules of water, or silicon with under four anions."], "this_stack": {"electron_barrier_ev": 1.149, "hole_barrier_ev": 2.171, "r2scan_gap_at_one_k_point_ev": 1.403}, "mean_of_all_stacks": {"electron_barrier_ev": 1.166, "hole_barrier_ev": 2.157, "percent_with_a_gap": 100.0}, "partly_crystallised": false, "strongest_bragg_peak_of_the_cations": 0.17, "closest_pair_across_without_hydrogen": {"atoms": "Te–O", "angstrom": 2.98}, "hydrogens_on_no_anion": 0, "oxygens_with_two_or_more_hydrogens": 0, "quench_ps": 14.1, "structure_from_learned_potential": {"lattice_angstrom": [[12.271, 0.0, 0.0], [-6.135, 10.627, 0.0], [0.0, 0.0, 28.464]], "sites_fractional": [["Mo", 0.1433, 0.6439, 0.0648], ["Te", 0.8117, 0.3131, 0.0032], ["Te", 0.8124, 0.3125, 0.1294], ["Mo", 0.3111, 0.9794, 0.0661], ["Te", 0.9768, 0.6461, 0.0029], ["Te", 0.9799, 0.6463, 0.129], ["Mo", 0.1436, 0.1444, 0.0678], ["Te", 0.8112, 0.8126, 0.0041], ["Te", 0.8132, 0.8148, 0.1298], ["Mo", 0.3122, 0.4804, 0.0672], ["Te", 0.9793, 0.1458, 0.0037], ["Te", 0.9775, 0.1471, 0.1301], ["Mo", 0.4792, 0.8129, 0.0665], ["Te", 0.1465, 0.4778, 0.0025], ["Te", 0.1442, 0.4801, 0.1291], ["Mo", 0.4788, 0.3134, 0.0676], ["Te", 0.1449, 0.98, 0.0036], ["Te", 0.146, 0.9786, 0.1304], ["Mo", 0.6447, 0.6468, 0.0676], ["Te", 0.31, 0.3102, 0.0058], ["Te", 0.3111, 0.3125, 0.1306], ["Mo", 0.8121, 0.9807, 0.0667], ["Te", 0.479, 0.6461, 0.0038], ["Te", 0.4781, 0.6474, 0.1305], ["Mo", 0.6457, 0.1461, 0.0664], ["Te", 0.3126, 0.813, 0.003], ["Te", 0.3081, 0.8088, 0.1275], ["Mo", 0.8115, 0.4797, 0.0667], ["Te", 0.479, 0.1473, 0.0037], ["Te", 0.4788, 0.1459, 0.1291], ["Mo", 0.9796, 0.8136, 0.0667], ["Te", 0.6436, 0.4802, 0.0046], ["Te", 0.6459, 0.4801, 0.1303], ["Mo", 0.979, 0.3131, 0.0661], ["Te", 0.6456, 0.9796, 0.0034], ["Te", 0.6453, 0.9797, 0.1297], ["Al", 0.3547, 0.774, 0.7011], ["N", 0.323, 0.0527, 0.5743], ["O", 0.5517, 0.4521, 0.367], ["O", 0.3419, 0.4837, 0.5471], ["N", 0.4392, 0.1479, 0.4747], ["Al", 0.2134, 0.1948, 0.3548], ["O", 0.3044, 0.3345, 0.3224], ["N", 0.0369, 0.7479, 0.5336], ["N", 0.7462, 0.0809, 0.6604], ["O", 0.13, 0.3871, 0.5959], ["Al", 0.7801, 0.2259, 0.6919], ["Al", 0.6837, 0.7971, 0.396], ["Al", 0.6451, 0.6041, 0.6187], ["Al", 0.8619, 0.7869, 0.788], ["Al", 0.0867, 0.7477, 0.75], ["Al", 0.9021, 0.1223, 0.5663], ["O", 0.187, 0.1305, 0.499], ["Al", 0.976, 0.2273, 0.3152], ["N", 0.4722, 0.5045, 0.6424], ["O", 0.4304, 0.5639, 0.3028], ["O", 0.4478, 0.9469, 0.2098], ["Al", 0.1877, 0.589, 0.8108], ["Al", 0.3318, 0.1506, 0.6292], ["Al", 0.1881, 0.8643, 0.57], ["N", 0.5907, 0.5626, 0.557], ["N", 0.2406, 0.8199, 0.7202], ["Al", 0.5147, 0.1822, 0.8171], ["N", 0.2765, 0.0955, 0.3353], ["N", 0.2371, 0.2327, 0.4188], ["O", 0.9451, 0.0863, 0.5114], ["O", 0.0042, 0.8832, 0.3541], ["Al", 0.7621, 0.583, 0.8515], ["N", 0.5311, 0.9568, 0.6071], ["Al", 0.9611, 0.5397, 0.8246], ["N", 0.3409, 0.7032, 0.6385], ["N", 0.8005, 0.6521, 0.6451], ["Al", 0.5722, 0.5162, 0.4279], ["Al", 0.5455, 0.8378, 0.4815], ["O", 0.759, 0.7416, 0.741], ["N", 0.3505, 0.7774, 0.3073], ["Al", 0.4662, 0.4211, 0.3144], ["Al", 0.4212, 0.1598, 0.3053], ["O", 0.6632, 0.4373, 0.8902], ["N", 0.9703, 0.6055, 0.7115], ["N", 0.6708, 0.1956, 0.7413], ["O", 0.8045, 0.4695, 0.552], ["N", 0.0999, 0.5304, 0.513], ["Al", 0.0076, 0.3971, 0.4697], ["O", 0.824, 0.1873, 0.3415], ["N", 0.9986, 0.1273, 0.6183], ["N", 0.1994, 0.13, 0.7687], ["Al", 0.7844, 0.3135, 0.5444], ["O", 0.1868, 0.9594, 0.4415], ["Al", 0.4502, 0.6423, 0.6575], ["O", 0.9523, 0.66, 0.4331], ["Al", 0.6786, 0.8321, 0.577], ["O", 0.6683, 0.2577, 0.8397], ["O", 0.8993, 0.2177, 0.8102], ["O", 0.7424, 0.0, 0.5624], ["O", 0.8882, 0.2707, 0.5746], ["Al", 0.318, 0.4791, 0.8565], ["Al", 0.0572, 0.3437, 0.8141], ["N", 0.9721, 0.4031, 0.408], ["Al", 0.5735, 0.0219, 0.7579], ["Al", 0.5875, 0.2793, 0.7052], ["O", 0.8205, 0.7507, 0.8528], ["Al", 0.9519, 0.6429, 0.6482], ["O", 0.1123, 0.1081, 0.2277], ["N", 0.6303, 0.1781, 0.5581], ["N", 0.0138, 0.5464, 0.6098], ["N", 0.0499, 0.1259, 0.3316], ["Al", 0.0766, 0.2966, 0.7148], ["N", 0.1315, 0.4444, 0.757], ["O", 0.8805, 0.0974, 0.2716], ["O", 0.856, 0.6227, 0.7979], ["N", 0.9125, 0.8249, 0.4791], ["O", 0.4614, 0.0391, 0.3013], ["Al", 0.472, 0.1683, 0.5384], ["Al", 0.9323, 0.776, 0.3053], ["N", 0.279, 0.2486, 0.5932], ["Al", 0.7496, 0.9998, 0.3123], ["Al", 0.9536, 0.5469, 0.3948], ["Al", 0.6332, 0.1272, 0.621], ["N", 0.096, 0.801, 0.2886], ["N", 0.4186, 0.2398, 0.684], ["Al", 0.8138, 0.6682, 0.4507], ["O", 0.6767, 0.2171, 0.4223], ["Al", 0.2835, 0.8969, 0.4241], ["N", 0.18, 0.0343, 0.6649], ["Al", 0.1798, 0.4348, 0.5355], ["Al", 0.0384, 0.0165, 0.7617], ["N", 0.1251, 0.337, 0.4801], ["N", 0.6806, 0.4845, 0.4694], ["O", 0.0215, 0.8537, 0.7601], ["Al", 0.997, 0.4681, 0.7277], ["N", 0.6488, 0.4303, 0.7341], ["O", 0.8982, 0.57, 0.8761], ["Al", 0.8153, 0.5221, 0.7464], ["N", 0.6277, 0.7752, 0.6442], ["N", 0.4479, 0.2878, 0.8217], ["Al", 0.3264, 0.5285, 0.7597], ["Al", 0.8557, 0.9425, 0.4725], ["O", 0.6719, 0.26, 0.6557], ["Al", 0.6075, 0.9202, 0.6592], ["O", 0.0682, 0.9618, 0.5734], ["Al", 0.2866, 0.1298, 0.4528], ["Al", 0.7304, 0.3759, 0.4447], ["Al", 0.4832, 0.7347, 0.3156], ["N", 0.7866, 0.9165, 0.3551], ["Al", 0.1984, 0.896, 0.6755], ["O", 0.9706, 0.0474, 0.4294], ["Al", 0.1607, 0.935, 0.3354], ["O", 0.9045, 0.956, 0.7991], ["Al", 0.2678, 0.3913, 0.4364], ["Al", 0.1829, 0.7293, 0.3187], ["N", 0.6877, 0.8549, 0.4567], ["Al", 0.4247, 0.4103, 0.5802], ["N", 0.7133, 0.6595, 0.4029], ["O", 0.5136, 0.3272, 0.5566], ["Al", 0.2693, 0.4554, 0.324], ["N", 0.2611, 0.5026, 0.3889], ["O", 0.8413, 0.3504, 0.4859], ["Al", 0.535, 0.0872, 0.4468], ["Al", 0.8507, 0.0634, 0.7819], ["Al", 0.3996, 0.6299, 0.4179], ["Al", 0.9483, 0.9927, 0.371], ["O", 0.1052, 0.6705, 0.8014], ["N", 0.9566, 0.3393, 0.6825], ["Al", 0.4181, 0.7989, 0.5842], ["Al", 0.7242, 0.5457, 0.3593], ["Al", 0.8086, 0.2904, 0.3803], ["N", 0.967, 0.1246, 0.7307], ["O", 0.5573, 0.9873, 0.4909], ["N", 0.5249, 0.7657, 0.5433], ["N", 0.4142, 0.4561, 0.8973], ["N", 0.8812, 0.4255, 0.7774], ["Al", 0.1856, 0.6789, 0.6141], ["Al", 0.5454, 0.4402, 0.7759], ["O", 0.392, 0.6472, 0.7169], ["O", 0.3806, 0.7184, 0.4646], ["Al", 0.0816, 0.168, 0.4683], ["O", 0.1886, 0.7634, 0.457], ["Al", 0.2371, 0.6924, 0.4985], ["N", 0.2134, 0.2991, 0.6846], ["Al", 0.4859, 0.6004, 0.5201], ["O", 0.6108, 0.5392, 0.8258], ["Al", 0.1589, 0.2705, 0.6229], ["O", 0.9218, 0.8836, 0.2636], ["O", 0.8069, 0.6296, 0.3107], ["N", 0.4453, 0.9618, 0.4069], ["Al", 0.0301, 0.9929, 0.6309], ["Al", 0.2962, 0.2735, 0.798], ["Al", 0.9375, 0.8242, 0.5428], ["Al", 0.9927, 0.3879, 0.6187], ["N", 0.4417, 0.5276, 0.4556], ["O", 0.8976, 0.9237, 0.6692], ["N", 0.2711, 0.7702, 0.5566], ["O", 0.8127, 0.8237, 0.5703], ["O", 0.1959, 0.3299, 0.8323], ["Al", 0.3962, 0.3877, 0.6895], ["Al", 0.0004, 0.0558, 0.2715], ["Al", 0.772, 0.2628, 0.7956], ["O", 0.5098, 0.908, 0.7086], ["O", 0.0622, 0.4729, 0.8469], ["N", 0.7857, 0.441, 0.3822], ["O", 0.6921, 0.0011, 0.7815], ["Al", 0.8906, 0.0704, 0.6718], ["N", 0.3359, 0.601, 0.8184], ["Al", 0.2446, 0.1638, 0.7087], ["O", 0.0813, 0.6026, 0.354], ["O", 0.4991, 0.3131, 0.2868], ["Al", 0.2096, 0.1062, 0.5555], ["Al", 0.5166, 0.4139, 0.8669], ["Al", 0.4736, 0.9162, 0.2662], ["Al", 0.4054, 0.9216, 0.348], ["O", 0.2308, 0.8543, 0.3633], ["O", 0.5173, 0.7282, 0.3773], ["N", 0.1217, 0.7883, 0.6288], ["Al", 0.6548, 0.4656, 0.5337], ["Al", 0.7788, 0.7672, 0.6816], ["Al", 0.1031, 0.4683, 0.367], ["O", 0.4648, 0.0384, 0.7929], ["Al", 0.6128, 0.0207, 0.548], ["N", 0.1008, 0.3906, 0.3127], ["Al", 0.9864, 0.5785, 0.5472], ["N", 0.3928, 0.422, 0.7556], ["N", 0.5957, 0.891, 0.2885], ["Al", 0.0595, 0.8019, 0.4679], ["H", 0.1114, 0.8196, 0.2537], ["H", 0.1805, 0.1932, 0.2297], ["H", 0.4038, 0.9927, 0.2068], ["H", 0.8605, 0.85, 0.2386], ["H", 0.6768, 0.3683, 0.877], ["H", 0.8932, 0.5318, 0.9062], ["H", 0.3635, 0.3968, 0.9239], ["H", 0.7853, 0.7956, 0.8682]]}, "structure_after_r2scan": {"lattice_angstrom": [[12.271, 0.0, 0.0], [-6.135, 10.627, 0.0], [0.0, 0.0, 28.464]], "sites_fractional": [["Mo", 0.0734, 0.5958, 0.0648], ["Te", 0.7402, 0.2638, 0.002], ["Te", 0.7406, 0.2631, 0.1288], ["Mo", 0.2383, 0.9293, 0.0651], ["Te", 0.9057, 0.595, 0.0026], ["Te", 0.9072, 0.5973, 0.1281], ["Mo", 0.0735, 0.0963, 0.0653], ["Te", 0.7398, 0.7624, 0.0012], ["Te", 0.7411, 0.7647, 0.128], ["Mo", 0.2401, 0.4317, 0.0653], ["Te", 0.9085, 0.0981, 0.0015], ["Te", 0.907, 0.0964, 0.1283], ["Mo", 0.4076, 0.7658, 0.0656], ["Te", 0.0737, 0.4299, 0.0015], ["Te", 0.0733, 0.4303, 0.1285], ["Mo", 0.4067, 0.2654, 0.0655], ["Te", 0.0735, 0.9304, 0.0016], ["Te", 0.0723, 0.9292, 0.1286], ["Mo", 0.5734, 0.5975, 0.0652], ["Te", 0.2397, 0.264, 0.0026], ["Te", 0.2397, 0.2647, 0.1284], ["Mo", 0.742, 0.9306, 0.064], ["Te", 0.4069, 0.5995, 0.0024], ["Te", 0.4071, 0.5985, 0.1287], ["Mo", 0.5748, 0.097, 0.0653], ["Te", 0.2404, 0.7638, 0.0019], ["Te", 0.2381, 0.762, 0.1282], ["Mo", 0.7389, 0.429, 0.0657], ["Te", 0.407, 0.0976, 0.0025], ["Te", 0.4066, 0.0982, 0.1275], ["Mo", 0.907, 0.764, 0.0646], ["Te", 0.573, 0.4302, 0.0029], ["Te", 0.5732, 0.4312, 0.129], ["Mo", 0.9074, 0.2639, 0.0651], ["Te", 0.5738, 0.931, 0.0017], ["Te", 0.5781, 0.9312, 0.1278], ["Al", 0.369, 0.7841, 0.7015], ["N", 0.3373, 0.0635, 0.5743], ["O", 0.564, 0.4609, 0.3671], ["O", 0.3555, 0.4934, 0.5471], ["N", 0.4532, 0.1594, 0.4745], ["Al", 0.2252, 0.2034, 0.3545], ["O", 0.3168, 0.3437, 0.3228], ["N", 0.0508, 0.7583, 0.5336], ["N", 0.7611, 0.0908, 0.6607], ["O", 0.1436, 0.3966, 0.596], ["Al", 0.7943, 0.2348, 0.6927], ["Al", 0.6971, 0.8067, 0.3953], ["Al", 0.6587, 0.6146, 0.6192], ["Al", 0.8768, 0.7972, 0.7885], ["Al", 0.1011, 0.7569, 0.7506], ["Al", 0.9164, 0.1326, 0.5661], ["O", 0.2, 0.139, 0.4988], ["Al", 0.9888, 0.2361, 0.3146], ["N", 0.4863, 0.5145, 0.6429], ["O", 0.4448, 0.5727, 0.3027], ["O", 0.4235, 0.9244, 0.2099], ["Al", 0.2031, 0.5981, 0.8113], ["Al", 0.3466, 0.161, 0.6291], ["Al", 0.2013, 0.8748, 0.5701], ["N", 0.6043, 0.5735, 0.5575], ["N", 0.2543, 0.8297, 0.7201], ["Al", 0.5325, 0.1916, 0.8177], ["N", 0.2904, 0.105, 0.3359], ["N", 0.249, 0.242, 0.4188], ["O", 0.9588, 0.0964, 0.511], ["O", 0.017, 0.8912, 0.3543], ["Al", 0.7778, 0.595, 0.8526], ["N", 0.547, 0.9679, 0.6072], ["Al", 0.9766, 0.5491, 0.8255], ["N", 0.3552, 0.7141, 0.6389], ["N", 0.8141, 0.6617, 0.6453], ["Al", 0.585, 0.5264, 0.4275], ["Al", 0.5594, 0.8488, 0.4809], ["O", 0.7737, 0.753, 0.7415], ["N", 0.3618, 0.7834, 0.3079], ["Al", 0.4784, 0.4301, 0.3143], ["Al", 0.4337, 0.1679, 0.3047], ["O", 0.6806, 0.4516, 0.8925], ["N", 0.9847, 0.6154, 0.7119], ["N", 0.6849, 0.2059, 0.742], ["O", 0.8178, 0.4805, 0.5524], ["N", 0.1139, 0.5404, 0.513], ["Al", 0.0214, 0.407, 0.4695], ["O", 0.8351, 0.1956, 0.3412], ["N", 0.013, 0.1374, 0.6184], ["N", 0.2147, 0.1394, 0.7686], ["Al", 0.7988, 0.3247, 0.5446], ["O", 0.2001, 0.9693, 0.4411], ["Al", 0.4643, 0.6522, 0.658], ["O", 0.9653, 0.6684, 0.4331], ["Al", 0.6929, 0.8427, 0.5767], ["O", 0.6851, 0.2659, 0.8407], ["O", 0.9145, 0.2274, 0.8104], ["O", 0.7565, 0.011, 0.5622], ["O", 0.9019, 0.2809, 0.5749], ["Al", 0.3307, 0.486, 0.858], ["Al", 0.0725, 0.3531, 0.8147], ["N", 0.9846, 0.4117, 0.4076], ["Al", 0.5889, 0.0314, 0.7585], ["Al", 0.6019, 0.2894, 0.7055], ["O", 0.8359, 0.7622, 0.8533], ["Al", 0.9659, 0.653, 0.6484], ["O", 0.1241, 0.1007, 0.2297], ["N", 0.6444, 0.1887, 0.5581], ["N", 0.0283, 0.5569, 0.6099], ["N", 0.0616, 0.1341, 0.331], ["Al", 0.0923, 0.307, 0.7154], ["N", 0.1471, 0.4546, 0.7576], ["O", 0.8921, 0.1067, 0.2714], ["O", 0.8693, 0.6326, 0.7984], ["N", 0.926, 0.8346, 0.4785], ["O", 0.4703, 0.0448, 0.2997], ["Al", 0.486, 0.1791, 0.5382], ["Al", 0.9447, 0.7846, 0.3048], ["N", 0.2932, 0.2591, 0.5934], ["Al", 0.7598, 0.0137, 0.3127], ["Al", 0.9656, 0.5555, 0.3945], ["Al", 0.6496, 0.1382, 0.6208], ["N", 0.1086, 0.8114, 0.2879], ["N", 0.4328, 0.2492, 0.6843], ["Al", 0.827, 0.678, 0.4503], ["O", 0.6905, 0.2268, 0.4227], ["Al", 0.296, 0.906, 0.4233], ["N", 0.1936, 0.0448, 0.6647], ["Al", 0.1931, 0.444, 0.5355], ["Al", 0.0537, 0.0261, 0.762], ["N", 0.1383, 0.3464, 0.48], ["N", 0.6935, 0.4952, 0.4693], ["O", 0.0363, 0.863, 0.7605], ["Al", 0.0121, 0.4784, 0.7283], ["N", 0.6631, 0.4396, 0.735], ["O", 0.9148, 0.5817, 0.8764], ["Al", 0.8297, 0.5317, 0.7473], ["N", 0.6417, 0.7851, 0.6441], ["N", 0.4644, 0.2963, 0.8223], ["Al", 0.3439, 0.5388, 0.7609], ["Al", 0.869, 0.9521, 0.472], ["O", 0.6869, 0.2693, 0.6561], ["Al", 0.6217, 0.9301, 0.6595], ["O", 0.0832, 0.9715, 0.5733], ["Al", 0.3002, 0.1399, 0.4523], ["Al", 0.7425, 0.3855, 0.4448], ["Al", 0.496, 0.7438, 0.3153], ["N", 0.7981, 0.9239, 0.353], ["Al", 0.2117, 0.9065, 0.6759], ["O", 0.9831, 0.0558, 0.4286], ["Al", 0.1737, 0.9444, 0.3353], ["O", 0.9208, 0.9668, 0.7997], ["Al", 0.2811, 0.4011, 0.4361], ["Al", 0.1948, 0.7383, 0.3184], ["N", 0.7015, 0.8655, 0.456], ["Al", 0.4389, 0.4206, 0.5805], ["N", 0.7265, 0.6691, 0.4026], ["O", 0.5277, 0.3379, 0.5568], ["Al", 0.2824, 0.4648, 0.3236], ["N", 0.2741, 0.512, 0.3886], ["O", 0.8557, 0.3622, 0.4862], ["Al", 0.5475, 0.0969, 0.4464], ["Al", 0.8666, 0.0734, 0.7822], ["Al", 0.4128, 0.6401, 0.4177], ["Al", 0.9599, 0.0006, 0.3701], ["O", 0.1204, 0.6791, 0.8015], ["N", 0.9713, 0.3493, 0.6831], ["Al", 0.4326, 0.8096, 0.5842], ["Al", 0.7368, 0.5541, 0.359], ["Al", 0.8208, 0.2996, 0.3803], ["N", 0.9831, 0.1345, 0.731], ["O", 0.5702, 0.9975, 0.4909], ["N", 0.5391, 0.7764, 0.5432], ["N", 0.422, 0.4539, 0.8982], ["N", 0.8966, 0.436, 0.7778], ["Al", 0.1998, 0.69, 0.6144], ["Al", 0.56, 0.4486, 0.7773], ["O", 0.4056, 0.6566, 0.7176], ["O", 0.3944, 0.7282, 0.4649], ["Al", 0.0955, 0.177, 0.4673], ["O", 0.2023, 0.7735, 0.4572], ["Al", 0.2513, 0.703, 0.4986], ["N", 0.2286, 0.3095, 0.6851], ["Al", 0.4992, 0.6105, 0.5201], ["O", 0.6245, 0.5471, 0.8274], ["Al", 0.1739, 0.2813, 0.6234], ["O", 0.9196, 0.8858, 0.2643], ["O", 0.8184, 0.6384, 0.3105], ["N", 0.458, 0.9722, 0.4063], ["Al", 0.0439, 0.0022, 0.6305], ["Al", 0.3118, 0.2817, 0.7987], ["Al", 0.9517, 0.8347, 0.5421], ["Al", 0.0066, 0.3981, 0.619], ["N", 0.4549, 0.5381, 0.4557], ["O", 0.9121, 0.9337, 0.6692], ["N", 0.2849, 0.7805, 0.557], ["O", 0.8283, 0.8364, 0.5699], ["O", 0.2093, 0.3374, 0.8325], ["Al", 0.4118, 0.3981, 0.6903], ["Al", 0.0073, 0.0592, 0.271], ["Al", 0.788, 0.2733, 0.7963], ["O", 0.5241, 0.9183, 0.7088], ["O", 0.0775, 0.4822, 0.8472], ["N", 0.7977, 0.4489, 0.3821], ["O", 0.7083, 0.0094, 0.7802], ["Al", 0.9054, 0.0803, 0.6722], ["N", 0.3505, 0.6084, 0.8197], ["Al", 0.2585, 0.1739, 0.7087], ["O", 0.0932, 0.6111, 0.3538], ["O", 0.511, 0.3216, 0.2866], ["Al", 0.2239, 0.1172, 0.5554], ["Al", 0.5319, 0.4207, 0.8684], ["Al", 0.4784, 0.9186, 0.2648], ["Al", 0.4191, 0.9299, 0.3474], ["O", 0.2436, 0.863, 0.3627], ["O", 0.5305, 0.7383, 0.377], ["N", 0.1352, 0.7988, 0.629], ["Al", 0.6685, 0.4765, 0.5338], ["Al", 0.7937, 0.7769, 0.682], ["Al", 0.1159, 0.4772, 0.3666], ["O", 0.4812, 0.0458, 0.7948], ["Al", 0.6266, 0.0311, 0.5477], ["N", 0.1139, 0.3995, 0.3124], ["Al", 0.0011, 0.5892, 0.5471], ["N", 0.4077, 0.4302, 0.7566], ["N", 0.6059, 0.9017, 0.2881], ["Al", 0.0729, 0.8112, 0.4676], ["H", 0.1238, 0.8277, 0.2528], ["H", 0.1988, 0.1811, 0.2334], ["H", 0.3731, 0.9641, 0.2076], ["H", 0.8301, 0.8559, 0.2622], ["H", 0.6983, 0.3839, 0.8831], ["H", 0.9155, 0.5542, 0.9082], ["H", 0.3645, 0.3846, 0.921], ["H", 0.8089, 0.8122, 0.8702]]}, "definitions": "The barrier for holes is the channel's valence edge less the insulator's, and that for electrons is the insulator's conduction edge less the channel's. By our own rule, the glass's valence edge passes over one filled level for every 20 anions, which in oxides usually puts it 0.2 to 0.7 eV under the highest, and with nitrogen can put it further. Its conduction edge passes over up to as many empty levels that are spread over fewer than ten atoms.", "run_times": ["r²SCAN and HSE06 on the channel in our DFT code, 2 runs (3 to 12 atoms): 17 to 235 s each on 16 vCPUs (AMD EPYC, Intel Xeon).", "melt, quench and vibrations of the glass with PET-MAD, 6 runs (132 atoms): 2,852 to 2,933 s each on 4 vCPUs (AMD EPYC).", "r²SCAN relaxation of the glass in our DFT code, 6 runs (132 atoms): 133 to 817 s each on 16 vCPUs (AMD EPYC, Intel Xeon).", "levels of the glass in our DFT code, once with HSE06 and twice with dielectric-dependent PBE0, 6 runs (132 atoms): 118 to 254 s each on 16 vCPUs (AMD EPYC, Intel Xeon).", "melt and quench of the film with PET-MAD, 16 runs (196 atoms): 1,277 to 6,641 s each on 4 vCPUs (AMD EPYC, Intel Xeon).", "relaxation of the sheet on the film with PET-MAD and D3, 16 runs (232 atoms): 444 to 1,303 s each on 4 vCPUs (AMD EPYC).", "r²SCAN+rVV10 relaxation of the stack in our DFT code, 16 runs (232 atoms): 84 to 193 s each on 16 vCPUs (AMD EPYC, Intel Xeon)."]}